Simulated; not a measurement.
{"formula": "Ba3MgTa2O9", "space_group": "P-3m1", "property": "point defect", "of": {"defect": "Ta on Mg's site"}, "method": {"name": "HSE06 supercell at one k-point, with the atoms held where r²SCAN left them after a search in PBEsol, and corrected for its size", "program": "VASP 6.6.1, with our DFT code for the band gap and the permittivities, and pydefect 0.10.1 for the correction"}, "notes": ["Charges from +3 to −3 were calculated, in a supercell of 90 atoms whose images lie 10.0 Å apart. There, at one mean-value k-point, away from Γ, VASP relaxed 24 defect structures with PBEsol, and then, with r²SCAN, the best at each charge that the defect held. A relaxation stops, often at its first step in the second functional, once it is predicted to gain under 4 meV more in the first or 8 meV in the second, and that gain is counted. One that runs out of steps may have up to 50 meV left. The size correction (after Kumagai and Oba) uses a static permittivity of 23 to 30 by axis.", "Each charge's spin was chosen at a k-point that splits degenerate levels, and in PBEsol unless another came close there, so a higher one may be the true one. Only the nearest neighbours are listed, so longer bonds may be left out.", "The remaining notes are on the crystal's structure and ground state.", "In a wide-gap oxide of Ti, V, Nb, Ta, Mo or W, the gap in r²SCAN is typically 0 to 15% below the measured edge of absorption, by our tests."], "caution": "Some of these results are doubtful; see the notes after them.", "values": {"host_band_gap_eV": 4.86, "stable_charges": null, "transition_levels": [{"charges": "+3/+2", "above_valence_band_eV": 4.22, "below_conduction_band_eV": 0.64}, {"charges": "+2/+1", "above_valence_band_eV": 4.41, "below_conduction_band_eV": 0.44}, {"charges": "+1/0", "above_valence_band_eV": 4.45, "below_conduction_band_eV": 0.41}, {"charges": "0/-1", "above_valence_band_eV": null, "below_conduction_band_eV": null}]}, "structure": {"cell": {"a": 5.781, "c": 7.103}, "sites": [["Ba", "1a", 0, 0, 0], ["Ba", "2d", "1/3", "2/3", 0.3363], ["Mg", "1b", 0, 0, 0.5], ["Ta", "2d", "1/3", "2/3", 0.823], ["O", "3e", 0.5, 0, 0], ["O", "6i", 0.1719, 0.8281, 0.6752]], "relaxed_in": "r²SCAN", "starting_structure": "a measured one from the Crystallography Open Database"}, "ground_state": {"method": "r²SCAN", "program": "our DFT code", "energy_above_hull_meV_per_atom": 0, "magnetic_order": "none"}, "notes_on_the_results": {"notes": ["VASP then ran HSE06 on seven of the defect's structures and on the perfect cell, with the atoms held. Those are the states that were stable in r²SCAN or might become so, with any other spin that lay lowest in PBEsol but that neither of the two could hold, and the hybrid hasn't tested any other charge. The valence-band top is the perfect cell's highest level, moved by r²SCAN's step from its k-point to the true top, and the gap of 4.9 eV is HSE06's by our DFT code. These values leave out spin–orbit coupling, which narrows the ground state's gap by 0.09 eV.", "A carrier is widely spread in the hybrid. In so small a cell its exchange with itself and the size correction then make its level too deep, so that isn't settled.", "A charge of −2 isn't counted, since its last carriers are probably the band's own, which only so small a cell holds near the defect.", "As the Fermi level rises through the gap, the defect's charge seems to go from +3 to +2, then +1, then 0, then −1, then −2. (+3/+2) lies 4.22 eV above the valence-band top and 0.64 eV below the conduction-band bottom. (+2/+1) lies 4.41 eV above the valence-band top and 0.44 eV below the conduction-band bottom. (+1/0) lies 4.45 eV above the valence-band top and 0.41 eV below the conduction-band bottom. (0/−1) isn't settled, and came out 4.75 eV above the valence-band top and 0.10 eV below the conduction-band bottom. (−1/−2) isn't settled, and came out 4.84 eV above the valence-band top and 0.01 eV below the conduction-band bottom.", "Counting from the valence-band top, the study from r²SCAN's energies, in the same gap, has (+3/+2) at 4.08 eV; (+2/0) at 4.37 eV. That study's energy at a charge of +2 isn't plain r²SCAN's, whose self-interaction tends to spread a carrier. The trapped electron's energy is taken from its orbital, as calculated in the same structure without that carrier. Not all of that study's levels are settled.", "At a charge of +3, it has 6 O at 2.01 Å, where Mg had 6 O at 2.12 Å. At a charge of +2, with one unpaired electron and 56% of the atoms' spin on one Ta, it has 6 O at 2.00 to 2.06 Å, where Mg had 6 O at 2.12 Å. At a charge of +1, with two unpaired electrons and 39% of the atoms' spin on one Ta, it has 6 O at 2.04 Å, where Mg had 6 O at 2.12 Å. At a charge of 0, with three unpaired electrons and 35% of the atoms' spin on one Ta, it has 6 O at 2.06 Å, where Mg had 6 O at 2.12 Å. At a charge of −1, with two unpaired electrons and 39% of the atoms' spin on one Ta, it has 6 O at 2.06 Å, where Mg had 6 O at 2.12 Å.", "At a charge of −1 and −2 a carrier has a wide orbital, which in so small a cell gains up to 0.11 eV too much by exchange with itself, so it may be bound that much less. With self-interaction taken out, the study in r²SCAN traps an electron 0.77 eV from the conduction-band bottom, at a charge of +2. Methods can differ by half an eV or more on such a carrier, even on one structure.", "Where Ta has a partly filled d or f shell, its levels are less sure, since its structures and spins come from semilocal functionals, and a hybrid too can misplace such a shell. That near the conduction-band bottom, and at so high a charge, (−1/−2) may not lie in the gap at all, given the error of the correction for the cell's size.", "The charges +2 and +1 are stable by 0.10 eV at most, which is within this method's error, so they may not all be stable. In such a compound of Ta, HSE06's gap may be too wide as well as too narrow, and the levels' depths err with it."], "on_the_method": {"known_error": "This sort of defect wasn't checked systematically, but donors' levels deeper than 0.1 eV were 0.3 eV from measured ones on average, and anion vacancies' 0.5 eV."}}, "run_times": {"this_property": ["Our DFT code, r²SCAN single point (15 atoms, 4×4×4 k-mesh): 9 s on 4 vCPUs (AMD EPYC).", "Our DFT code, HSE06 single point with band energies (15 atoms, 36 k-points, bands at 1 k-point): 26 s on 16 vCPUs (AMD EPYC).", "Our DFT code, r²SCAN single point with band energies (15 atoms, 100 k-points, bands at 4 k-points): 12 s on 4 vCPUs (AMD EPYC).", "Our DFT code, r²SCAN DFPT Γ-point phonons, permittivity and Born charges with their ground state (15 atoms, 4×4×4 k-mesh, further k-points of its own for the field's response): 30 s on 16 vCPUs (AMD EPYC).", "pydefect, finite-size charge corrections, 37 runs: 2 to 6 s each on 4 vCPUs, summing to 99 s.", "Its runs, timed or not, include those on the perfect crystal, and the semilocal search for the defect's structures."]}}